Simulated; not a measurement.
{"film": "amorphous In–Zn oxide (In:Zn = 1:2)", "defect": "one H in an oxygen vacancy", "series": "Single H atoms in oxygen vacancies in amorphous In–Zn oxide (In:Zn = 1:2), from site to site", "method": "Plane-wave PAW DFT in our DFT code, at the one k-point (¼, ¼, ¼) and at the film's own fixed lattice. r²SCAN found the structures, with the middle of a smooth cutoff at 330 eV in the searches and then at 540 eV. HSE06, DD-PBE0 and HISS are single points at those structures, at 510 eV. DD-PBE0 has 1/ε∞ = 0.249 of exact exchange, by the film's calculated ε∞, and HISS is a double range-separated hybrid. An even number of electrons was relaxed without spin, and then tested for a lower magnetic state in r²SCAN, but in the hybrids only at saddles with a narrow gap. \"HSE06, relaxed\" is no single point, but has each structure converged again in HSE06. At each charge DFT relaxed starting structures about the site, and for a full shell that stayed there a learned potential proposed more. The lowest form at the site was taken, which needn't be the lowest in the cell. Where hops were searched, it then settled, step by step, into any lower minimum that it reaches with its electrons kept, either over less than 0.2 eV or, if that minimum is no hop away, by a way no higher than its lowest hop. Values are for the settled form unless they say otherwise. Only forms with the H on metal were searched, and a hydroxyl beside trapped electrons may lie lower. Further electrons count as the defect's if a metal within 4.2 Å of the H has a good share of them, so their trap may be a new bond beside it. Some starts at −1 moved metals or an O by 1 to 3 Å to make room for one, and how fast such a form arises is unknown. The learned potential followed up only the first round of those starts, and only where that gave a new or lower form. A formation energy has the Fermi level at the conduction edge, counts O from ½O₂ and H from ½H₂ at rest, and has Kumagai and Oba's correction for a charge's images. A level (q/q′) is the Fermi level at which those charges tie. Levels are counted from the same method's conduction edge in the perfect cell, with its atoms at rest, so a negative one is in the gap and a positive one in the band. That edge is at Γ, from a 2×2×2 mesh. Electrons that spread over more than a quarter of the atoms are the band's, and give no value. Atoms' shares and charges, lengths and harmonic wavenumbers are r²SCAN's. A free energy adds the ideal gas and three modes for each atom that comes or goes, and no other change in the film's vibrations or edges. To see whether the glass itself had relaxed, each full shell's form was undone, with any missing O put back in the best of up to 25 holes. A form one hop away wasn't, and may include such a gain. It's the end of one of the lowest few hops, and others may end lower. In, Ga and Zn count as bonded to O within 2.65, 2.35 and 2.5 Å, and to H within 2.45, 2.2 and 2.25. A bond to O is broken or made if it passes that by 0.15 Å on both sides. Coordinates are in Å from the O, the vacant site, the H or the middle of two H.", "film's_making": "The film is modelled by 7 cubic, periodic and stoichiometric cells of 156 atoms, with no surface and no hydrogen of their own. A learned potential cooled each from a melt, at 10 K/ps from 1,900 to 700 K, at no pressure. 1 more of this film's cells was dropped for beginning to crystallise. r²SCAN relaxed the cells to zero pressure, though a cube keeps a shear stress of about 1 GPa, and aged them: it put a vacancy (neutral, and +2) or a proton at each O, or a hydride beside each metal atom, relaxed, undid that and relaxed again, and kept any form that was over 0.04 eV lower with no O–O or metal–metal bond. A wider search can still find lower ones. A sputtered or ALD film isn't made so, and its structure may differ.", "known_errors": "At 34 sites r²SCAN's search was repeated with twice the effort and another seed. Of their 60 forms, 49 kept their energy within 0.05 eV. Seven came out lower, by up to 0.4 eV (about 30% of r²SCAN's gap), and four higher, by up to 0.75. Forms in five compositions were relaxed again in cells eight times as large, in r²SCAN at the lower cutoff and with no new search. Some bare vacancies then gave their electrons to the band, and fell by 0.4 to 1.5 eV (30% of r²SCAN's gap or more), so the small cell can hold forms that a film wouldn't. They were all three neutral ones whose filled level lay within 0.3 eV of the conduction edge, three of 13 from there to 0.7, and seven of nine at +1 within 0.6, but none of 13 deeper forms. With electrons kept at the defect, 39 levels moved by 0.05 eV (root mean square; 4% of that gap), and 81 formation energies by 0.06, but 20 others, in which more than five atoms move over 0.5 Å, by 0.18 (15%). At the same structures, 16 r²SCAN levels differed in VASP by 0.04 eV, and 40 formation energies by 0.07 (root mean squares; 3 and 5% of the gap). From each method's conduction edge, 29 levels lay on average 0.57 eV higher in r²SCAN than in the RPA with G₀W₀'s edge, and 0.40 higher in HSE06 (19 and 14% of G₀W₀'s gap). DD-PBE0's and HISS's differed from the RPA's by 2 and 5% of it (root mean squares), though their gaps are 17% wider. Those tests were made before starts that rearrange the film were added at −1. With about twice the starts, that form's energy then stayed within 0.05 eV at 11 of 16 sites, fell at two, by up to 0.7 eV (about half of r²SCAN's gap), and rose at three, by up to 0.5. In cells eight times as large, 20 forms with two electrons trapped beside one H were relaxed again too. Five of the nine whose filled level lay over r²SCAN's conduction edge or within 0.3 eV of it gave them to the band, but none of 11 deeper ones. With their electrons kept, their levels moved by 0.05 eV (root mean square; 3% of r²SCAN's gap). ", "lab_check": "We found no measured thermodynamic level or formation energy of this defect in an amorphous film, so those and their trends with composition are unchecked. In crystalline ZnO, r²SCAN makes H on an O site a shallow donor, as is observed. Five of hydrogen's harmonic wavenumbers in crystalline ZnO and In₂O₃ were 5.3% from measured ones in r²SCAN (root mean square, with the stretches' anharmonicity taken out), which just misses our bar of 5%. This defect's two were 8% low and 5% high. HSE06's gap of amorphous InGaZnO₄ is 21% under measured ones, and DD-PBE0's and HISS's are 8 to 9% over.", "cell": {"atoms": "In24 Zn48 O84", "side_Å": 12.53, "film's_density_g/cm³": 6.17}, "site": "cell 2, site 115 (In3Zn), an O that was chosen at random, apart from its cell's others", "that_O_in_the_perfect_film": {"its_metals_(and_how_many_O_each_has)": "Zn at 1.99 Å (4 O), In at 2.17 Å (6 O), In at 2.19 Å (6 O), In at 2.35 Å (5 O)", "Bader_charge_e": -1.31, "electron's_potential_energy_over_the_mean_at_O_eV": 0.08, "atoms_within_3.5_Å_xyz": "O 0.00 0.00 0.00; Zn 0.57 -0.18 -1.90; In 0.97 -1.15 1.56; In -0.79 2.01 0.37; In -2.00 -1.14 0.47; O -0.72 -2.36 1.47; O -0.61 2.24 -1.71; O -2.68 0.72 1.09; O -2.20 -1.41 -1.54; O 1.36 2.63 0.75; In 2.82 1.25 -0.21; O 2.75 -0.06 1.42; O 0.37 0.51 3.14; O 2.07 1.17 -2.17; O 1.12 -2.09 -2.29; O -0.61 -0.12 -3.44"}, "cell's_gap_eV": {"r²SCAN": 0.82, "HSE06": 1.93, "DD-PBE0": 2.61, "HISS": 2.83, "HSE06, relaxed": 2.02}, "calculated_static_permittivity_in_the_correction": 14.1, "charges": [{"charge": "+1", "starting_structures": "28", "hydrogen_is": "H on metal", "hydrogen": [{"nearest_O_Å": 2.743, "its_metals": "Zn at 1.69 Å (3 O), In at 2.05 Å (5 O)", "Bader_charge_e": -0.48}], "from_the_chosen_site_Å": 0.6, "film's_change": {"furthest_move": "In by 1.10 Å", "move_over_0.5_Å": "1 In", "bonds_broken": "1 In–O", "bonds_made": "1 In–O"}, "atoms_within_3.5_Å_xyz": "H 0.00 0.00 0.00; Zn 0.17 -0.10 -1.68; In 0.43 -0.98 1.74; In 2.32 1.41 0.00; O 2.19 0.14 1.65; O -1.30 -2.06 1.46; O 1.58 1.32 -1.95; O 0.60 -2.02 -2.06; In -2.84 -0.96 0.74; O -1.12 2.52 -1.43; O -2.65 -1.23 -1.27; O 0.94 2.89 1.01; O -1.06 0.15 -3.15; O 1.82 -2.60 1.00; O -0.23 0.67 3.31; In -1.14 3.25 0.49", "H's_wavenumbers_cm⁻¹": [1385, 725, 648], "formation_energy_eV": {"r²SCAN": 2.67, "HSE06": 2.67, "DD-PBE0": 2.98, "HISS": 3.23, "HSE06, relaxed": 2.7}, "of_which_the_images'_correction_in_r²SCAN_eV": 0.1, "to_add_for_a_free_energy_eV": {"for its O, against 0.2 bar of O₂": {"100 °C": -0.38}, "for its H, against 0.05 bar of H₂": {"100 °C": 0.29, "250 °C": 0.4}, "note": "Those two gases can't be in equilibrium together. In H₂, water sets a far lower potential for O, which wasn't calculated."}}, {"charge": "0", "starting_structures": "4, of which 4 gave electrons to the conduction band", "no_form": "r²SCAN found none here, and the hybrids weren't tried."}, {"charge": "−1", "starting_structures": "67, of which 59 gave electrons to the conduction band, 2 went to another place or bonding and 3 trapped their charge elsewhere in the film", "hydrogen_is": "H on metal", "hydrogen": [{"nearest_O_Å": 2.607, "its_metals": "Zn at 1.67 Å (3 O), In at 2.04 Å (5 O)", "Bader_charge_e": -0.51}], "trapped_electrons": {"of_the_highest_filled_level": "In with 4 O has 17% (and gains 0.56 e), In with 4 O has 11% (and gains 0.37 e)", "closest_of_those_metals": "In–In at 3.02 Å, against 3.38 in the perfect film"}, "from_the_chosen_site_Å": 1.06, "film's_change": {"furthest_move": "O by 0.82 Å", "move_over_0.5_Å": "2 O", "bonds_broken": "2 In–O", "bonds_made": "1 In–O"}, "atoms_within_3.5_Å_xyz": "H 0.00 0.00 0.00; Zn -0.01 -0.01 -1.67; In 0.10 -0.84 1.86; In 1.89 1.55 0.12; O 1.87 0.28 1.80; O 1.24 1.53 -1.89; O 0.35 -1.93 -2.04; O -1.69 -1.81 1.64; In -1.82 2.32 0.66; O 1.48 -2.46 1.12; O 0.37 2.89 1.04; O 3.17 -0.03 -0.53; In -3.06 -0.41 0.98; O -1.54 2.55 -1.44; O -1.39 0.10 -3.03; Zn 3.00 -1.24 0.92; O -3.04 -1.04 -1.05; Zn 0.93 -3.22 -0.59", "H's_wavenumbers_cm⁻¹": [1486, 704, 638], "trapped_electrons'_Kohn–Sham_level_eV": {"r²SCAN": 0.47, "HSE06": 0.12, "DD-PBE0": -0.49, "HISS": -0.17, "HSE06, relaxed": -0.25}, "formation_energy_eV": {"r²SCAN": 5.22, "HSE06": 4.98, "DD-PBE0": 4.71, "HISS": 5.24, "HSE06, relaxed": 4.89}, "of_which_the_images'_correction_in_r²SCAN_eV": 0.06, "to_add_for_a_free_energy_eV": {"for its O, against 0.2 bar of O₂": {"100 °C": -0.38}, "for its H, against 0.05 bar of H₂": {"100 °C": 0.29}, "note": "Those two gases can't be in equilibrium together. In H₂, water sets a far lower potential for O, which wasn't calculated."}}], "level_(+1/−1)_from_the_conduction_edge_eV": {"r²SCAN": 1.28, "HSE06": 1.15, "DD-PBE0": 0.87, "HISS": 1.0, "HSE06, relaxed": 1.09}, "stable_charge_at_the_conduction_edge,_before_any_hop": {"r²SCAN": "+1", "HSE06": "+1", "DD-PBE0": "+1", "HISS": "+1", "HSE06, relaxed": "+1"}, "those_methods_agree_on_it": true, "formation_energy_of_this_site's_vacancy_with_no_H,_before_any_settling_elsewhere,_by_charge_eV": {"+2": {"r²SCAN": 2.77, "HSE06": 2.88, "DD-PBE0": 3.5, "HISS": 3.84, "HSE06, relaxed": 2.93}, "0": {"r²SCAN": 4.17, "HSE06": 3.89, "DD-PBE0": 3.91, "HISS": 4.31}}, "energy_of_filling_it_from_H₂,_for_each_H,_with_electrons_at_the_conduction_edge_eV": {"from charge 0 to +1": {"r²SCAN": -1.5, "HSE06": -1.22, "DD-PBE0": -0.94, "HISS": -1.08}, "from charge +2 to +1": {"r²SCAN": -0.1, "HSE06": -0.21, "DD-PBE0": -0.52, "HISS": -0.61, "HSE06, relaxed": -0.23}}, "notes": ["At charge −1, in r²SCAN, HSE06, HISS and relaxed HSE06, the highest filled level lies over the conduction edge or within 0.3 eV of it, so in a larger cell the band may take its electrons."], "note_on_the_runs": "A run of rough relaxations has up to four, with the time of all and the steps of the longest.", "run_times": ["rough r²SCAN relaxations of a search, in our DFT code, 32 runs (156 atoms): 90 to 1,788 s each on 4 vCPUs (AMD EPYC, Intel Xeon).", "relaxations with a learned potential, and not DFT (156 atoms): 6 s on one shared H100.", "r²SCAN relaxation and single point, in our DFT code, 3 runs (156 atoms): 129 to 826 s each on 8 vCPUs (AMD EPYC, Intel Xeon).", "single points in HSE06, DD-PBE0, HISS, with the search for lower states, in our DFT code, 3 runs (156 atoms): 40 to 54 s each on one H100.", "HSE06 relaxation and single point, in our DFT code, 3 runs (156 atoms): 21 to 25 s each on one H100.", "r²SCAN force constants by finite differences, in our DFT code, 3 runs (156 atoms): 135 to 528 s each on 8 vCPUs (AMD EPYC, Intel Xeon).", "the molecule O₂ in each method, in our DFT code (2 atoms): 65 s on one H200.", "the molecule H₂ in each method, in our DFT code (2 atoms): 80 s on one H200.", "rough r²SCAN relaxations of a search, in our DFT code (156 atoms): 37 s on 8 vCPUs (AMD EPYC).", "single points in r²SCAN, HSE06, DD-PBE0, HISS, with the search for lower states, in our DFT code (156 atoms): 104 s on one H100.", "single points in HSE06, with the search for lower states, in our DFT code (156 atoms): 34 s on one H100."]}